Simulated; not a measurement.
{"formula": "Mo2C", "space_group": "P-31m", "property": "dilute substitutional solute", "of": {"solute": "Co"}, "method": {"name": "r²SCAN supercell, relaxed in a fixed cell and corrected for its strain", "program": "dft", "known_error": "In pure non-magnetic metals, plain r²SCAN missed 22 measured heats of solution by 0.13 eV on average and up to 0.5, 32 changes of volume by 0.6 Å³ and up to 3.8, with transition metals' the worst, and 18 bindings with a vacancy by 0.07 eV and up to 0.2, and all three heats at saturation were 0.3 to 0.7 eV too high; no compound was checked."}, "notes": ["One atom of Co took the place of one of Mo or C in a supercell of 72 atoms that repeats every 9.5 Å, and the atoms were relaxed in the fixed cell. Each of three unlike sites was calculated.", "An element's sites are numbered in the order in which the structure lists them."], "caution": "Some of these results are doubtful; see the notes after them.", "values": {"replaces": "Mo", "heat_of_solution_from_its_element_eV": 1.09, "chemical_potential_of_the_replaced_atom_for_that_heat_from_its_element_eV": -0.02, "heat_of_solution_at_saturation_eV": 1.09, "change_of_volume_Å3_per_solute_atom": -3.3, "solute_moment_μB": 1.5}, "structure": {"cell": {"a": 5.214, "c": 4.756}, "sites": [["Mo", "6k", 0.3333, 0, 0.2485], ["C", "1a", 0, 0, 0], ["C", "2d", "1/3", "2/3", 0.5]], "relaxed_in": "r²SCAN", "starting_structure": "a calculated one from the Open Quantum Materials Database"}, "ground_state": {"method": "r²SCAN", "program": "dft", "energy_above_hull_meV_per_atom": 19, "magnetic_order": "none"}, "notes_on_the_results": {"notes": ["Its heat of solution on Mo is 1.09 eV, counted from ferromagnetic fcc Co (space group Fm-3m, lower in r²SCAN than its usual form). That is for the growth of the host that favours the solute most, with a chemical potential, counted from the element at 0 K, of −0.02 eV for Mo, in equilibrium with solid MoC from the Materials Project. The heat would be 3.02 eV on C1 and 3.47 eV on C2, in the growth that favours each. So those differences needn't be site preferences. The Co prefers the site of Mo to that of C1 by 1.98 eV where the host is grown poorest in Mo, and the site of Mo to that of C1 by 1.91 eV where it is poorest in C. None of the compounds of Co that were calculated would form first in that growth, so the heat at saturation is the same. The higher the heat at saturation, the less dissolves. r²SCAN puts the magnetic metal Co too low in energy beside many of its compounds, so a heat that is counted from it may be some tenths of an eV too high, above all where the solute loses its moment.", "With the Co on Mo, relaxing moves the nearest atoms: 3 C by 0.10 Å inwards on average. The Co ends 0.06 Å off the site, and as nearest neighbours has 3 C at 1.98 to 2.03 Å. By the cell's stress and the host's bulk modulus, each atom of Co would shrink the crystal by 3.3 Å³, or 27% of a mean atom's volume. The Co has a moment of 1.49 μB. A real solute's may fluctuate or be screened, which this calculation can't show, and its size and heat depend on it. The cell has a net moment of 1.84 μB, along the solute's.", "On C1 the Co would change the volume by +7.6 Å³, ends 0.93 Å off the site, has next to no moment, and has 3 Mo at 2.19 Å. On C2 it would change the volume by +9.0 Å³, has next to no moment, and has 6 Mo at 2.28 Å.", "No site between the atoms was calculated. Each cell was relaxed again after the Co had been pushed 0.3 Å off its place, so that no symmetry could hold it. That lowered the cell's energy by 0.54 eV for the lone Co on C1, and the results above are for that form. A lower form may still have been missed. Zero-point motion and the entropy of vibrations are left out.", "The remaining notes are on the crystal's structure and ground state.", "The crystal lies 19 meV per atom above another structure of this formula, one from the Materials Project in space group Pbcn."]}, "run_times": {"this_property": ["Choice of a supercell: 2 s on 16 vCPUs (AMD EPYC).", "r²SCAN single point, 2 runs (9 atoms, 1,536 k-points): 3 s each on one H100 GPU.", "r²SCAN single point, 8 runs: from 9 s (9 atoms, 1,536 k-points) to 6.7 min (72 atoms, 192 k-points) on 16 vCPUs, summing to 20 min.", "r²SCAN single point (72 atoms, 192 k-points, spin-polarised): 4.8 min on 32 vCPUs (AMD EPYC).", "r²SCAN relaxation in a fixed cell, 17 runs (72 atoms, 3×3×3 k-mesh): from 34 s (4 steps) to 12 min (spin-polarised, 11 steps) on 16 vCPUs (AMD EPYC), summing to 65 min.", "Together these used 25 vCPU-hours and 5 s of an H100.", "Its runs, timed or not, include those on the perfect crystal, but not any shared ones behind its elements' energies and its competing phases."]}}